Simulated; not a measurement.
{"formula": "Pd4PtAu5", "space_group": "P-1", "property": "electric field gradients and quadrupole couplings", "method": {"name": "r²SCAN", "program": "our DFT code", "known_error": "These runs use's own PAW data, which differ from the ground state's."}, "notes": ["The gradients are for atoms at rest. Vzz is the tensor's principal value of largest size. A coupling is the size of eQVzz/h, for the isotope's tabulated quadrupole moment Q (Stone, IAEA, INDC(NDS)-0833, 2021). A site's number counts its element's sites in the structure's order.", "Spin–orbit coupling is left out, which can move the gradients at and beside Pt and Au. In our tests it moved some heavy elements' by next to nothing, and Bi's in Bi₂Se₃ by over half.", "We haven't compared a gradient at Pt with measurement, so the known error doesn't cover it."], "caution": "Some of these results are doubtful; see the notes after them.", "structure": {"cell": {"a": 4.913, "b": 5.68, "c": 6.352, "alpha": 77.11, "beta": 75.05, "gamma": 73.37}, "sites": [["Pd", "2i", 0.201, 0.298, 0.5996], ["Pd", "2i", 0.4028, 0.0981, 0.197], ["Pt", "1a", 0, 0, 0], ["Au", "1c", 0, 0.5, 0], ["Au", "2i", 0.2004, 0.8034, 0.6026], ["Au", "2i", 0.3933, 0.6039, 0.2036]], "relaxed_in": "r²SCAN", "starting_structure": "a calculated one from the Alexandria database"}, "values": {"sites": {"Pd1": {"Vzz_1e21_V_per_m2": -0.91, "asymmetry": 0.91, "isotope": "105Pd", "quadrupole_coupling_size_MHz": 14.6, "highest_NQR_line_MHz": 3.91}, "Pd2": {"Vzz_1e21_V_per_m2": -1.61, "asymmetry": 0.48, "isotope": "105Pd", "quadrupole_coupling_size_MHz": 25.6, "highest_NQR_line_MHz": 7.38}, "Pt": {"Vzz_1e21_V_per_m2": 2.2, "asymmetry": 0.83}, "Au1": {"Vzz_1e21_V_per_m2": -3.47, "asymmetry": 0.38, "Vzz_axis": "along b (towards a neighbouring Pt)", "isotope": "197Au", "quadrupole_coupling_size_MHz": 45.9, "highest_NQR_line_MHz": 23.5}, "Au2": {"Vzz_1e21_V_per_m2": -1.8, "asymmetry": 0.77, "Vzz_axis": "along its bonds to Au and Pt", "isotope": "197Au", "quadrupole_coupling_size_MHz": 23.8, "highest_NQR_line_MHz": 13.0}, "Au3": {"Vzz_1e21_V_per_m2": 1.7, "asymmetry": 0.48, "Vzz_axis": "towards a neighbouring Au", "isotope": "197Au", "quadrupole_coupling_size_MHz": 22.4, "highest_NQR_line_MHz": 11.6}}}, "ground_state": {"method": "r²SCAN", "program": "our DFT code", "energy_above_hull_meV_per_atom": 30, "magnetic_order": "none"}, "notes_on_the_results": {"notes": ["At Au3, a coarser mesh of k-points changes the gradient by 5%.", "By Löwdin's projections in our DFT code, Au1's d orbitals hold 9.73 electrons, and dxy + dx²−y² − (dxz + dyz)/2 − dz² is +0.02, with z along the axis of Vzz; Au2's d orbitals hold 9.73 electrons, and dxy + dx²−y² − (dxz + dyz)/2 − dz² is +0.02, with z along the axis of Vzz; Au3's d orbitals hold 9.74 electrons, and dxy + dx²−y² − (dxz + dyz)/2 − dz² is −0.01, with z along the axis of Vzz. These counts move charge from anions to cations, so they compare only between sites with like neighbours, and to about 0.03 electron. A positive imbalance makes Vzz more positive, but uneven p orbitals, which aren't counted, often outweigh it.", "The gradient at Pd1, Pd2 and Pt is what is left of large parts that cancel. In our repeats of gradients over 0.3 × 10²¹ V/m² that passed our other checks, our DFT code's and VASP's sizes differed by over a quarter at 3 of 36 sites of Pd.", "The gradient at Au1, Au2 and Au3 is less sure than the known error says. Those of linear gold(I) were 11 to 38% too small, and those of square-planar gold(III) up to 1.9 mm/s off, most of all where the measured one is near zero.", "At Pd1, Pd2 and Pt, a coarser mesh of k-points may change the gradient by up to a quarter, or by 0.04 × 10²¹ V/m² where it is small.", "Where the asymmetry is near 1, Vzz's sign and axis say little."]}, "run_times": {"this_property": ["Our DFT code, r²SCAN single point with electric field gradients (10 atoms, 2,431 k-points): 2.7 min on 16 vCPUs (Intel Xeon).", "Our DFT code, r²SCAN single point with electric field gradients on a coarser k-mesh as a check (10 atoms, 1,170 k-points): 80 s on 16 vCPUs (Intel Xeon).", "Our DFT code, r²SCAN single point (10 atoms, 560 k-points): 48 s on 16 vCPUs (Intel Xeon).", "Together these used 78 vCPU-minutes."]}}